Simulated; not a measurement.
{"formula": "AuIBr", "space_group": "P-1", "property": "optical response and colour of a metal", "method": {"name": "r²SCAN+rVV10", "program": "dft", "known_error": "In our tests on 21 metals, its reflectance near 633 nm missed the measured one by 4 percentage points in the median, but by 19 to 28 in copper, TiN and AuAl₂, and in an earlier test by 38 in VN."}, "notes": ["The spectrum is that of independent particles, without local fields or spin–orbit coupling. The free electrons' damping isn't calculated, but taken as 0.1 eV. The transitions between bands are smeared by 0.1 eV, and their lifetimes, which would smooth peaks and dips, are left out.", "A reflectance is a flat surface's at normal incidence, and the colour is that of its mirror reflection in daylight. They and ε are means over polarisations. The film is free-standing and has that mean ε, and the sunlight is AM1.5G. The sphere is far smaller than the wavelength, and a value for a range is a mean over photon energy.", "The lowest plasmon is taken as the first energy at which ε₁ rises through zero with an ε₂ under 2, or under 5 if that zero is sharp. The strongest peak of energy loss can lie far higher."], "caution": "The crystal's structure or ground state is in some doubt; see the notes after the results.", "structure": {"cell": {"a": 4.333, "b": 6.595, "c": 6.879, "alpha": 81.84, "beta": 84.08, "gamma": 76.37}, "sites": [["Au", "2i", 0.256, 0.0058, 0.2475], ["I", "2i", 0.2731, 0.2793, 0.9253], ["Br", "2i", 0.2209, 0.7493, 0.5635]], "relaxed_in": "r²SCAN+rVV10", "starting_structure": "a guess, made by putting other elements into another crystal's structure, and relaxing or resizing it with learned potentials"}, "values": {"unscreened_plasma_energy_of_free_electrons_eV": 2.87, "least_unscreened_plasma_energy_over_polarisations_eV": 0.28, "polarisation_of_plasmon_and_onset": "in the direction in which the crystal conducts best", "lowest_plasmon_eV": 1.49, "interband_onset_eV": null, "width_of_clear_window_above_plasmon_eV": 0.0, "reflectance_percent": {"450 nm": 18, "550 nm": 29, "633 nm": 28, "650 nm": 28}, "permittivity_at_633_nm": {"ε1": 4.3, "ε2": 3.2}, "interband_ε2": {"0.5 eV": 12, "0.75 eV": 14, "1 eV": 4.6, "1.25 eV": 0.33, "1.5 eV": 1.4, "2 eV": 3.4, "3 eV": 2.8, "5 eV": 3.8}, "colour_CIELAB": {"L*": 60, "a*": -7, "b*": 15, "C*": 17}, "sunlight_absorbed_by_an_opaque_piece_percent": 68, "daylight_through_a_10_nm_film_percent": 63, "width_of_hyperbolic_range_eV": 0.65, "absorption_of_a_small_sphere_in_water_um2_per_um3": {"400 to 700 nm": 17, "700 to 1350 nm": 9.2}, "mean_interband_ε2_from_800_to_2500_nm": 6.2}, "ground_state": {"method": "r²SCAN+rVV10", "program": "dft", "energy_above_hull_meV_per_atom": 30, "magnetic_order": "none"}, "notes_on_the_results": {"notes": ["The free electrons' plasma energy is 2.87 eV (4.1 at 51° from c, 2.8 at 44° from b and 0.3 at 33° from a). The plasmon is given for light polarised in the direction in which the crystal conducts best. With the transitions between bands, the lowest plasmon lies at 1.49 eV, where that polarisation's ε₁ rises through zero and ε₂, with the free electrons' part, is 3.8. With such a loss a zero counts only if its width is under a fifth of its energy, and this one's width is 0.27 eV, which depends on the assumed damping.", "Up to 8 eV, the mean ε₂ of the transitions between bands has local peaks of 5.4 at 2.2 eV and 7.2 at 5.9 eV. For light polarised in the direction in which the crystal conducts best, the ε₂ of the transitions between bands is already over 1 at 0.3 eV, the lowest energy that is looked at, so no onset is given. But it falls under 1 higher up. Counting only energies below 5 eV, it stays there longest from 1.18 eV, and that stretch ends at 1.39 eV. It is over 1 at the plasmon, so no clear window, in which it would stay under 1, opens there.", "At 633 nm, by axis, ε is −1.9 + 5.4i at 56° from b, 4.3 + 0.19i at 32° from a and 11 + 3.9i at 46° from c. Depending on the polarisation, the reflectance runs from 12 to 41%, a contrast of 29 points.", "Between 0.5 and 5 eV, a small sphere of it in water absorbs with its most prominent peak at 1.00 eV, where its cross-section for each volume is 24 μm² per μm³ and ε is −3.4 + 1.5i for the polarisation that absorbs most. The sphere's plasmon needs ε₁ near −3.5 and a small ε₂.", "From 0.82 eV to 1.47 eV the crystal is hyperbolic: ε₁ is negative for one polarisation and positive for another, and in both larger in size than ε₂. The loss matters least at 1.20 eV, where ε is −16 + 1.7i at 49° from b and 4.1 + 0.11i at 33° from a. Its lower end is set by the negative ε₁, and just beyond it ε is −9.2 + 9.6i at 45° from c. Its upper end is set by the negative ε₁, and just beyond it ε is −2.3 + 2.5i at 43° from b. The next widest such range is from 0.30 to 0.74 eV.", "r²SCAN+rVV10 puts the filled d bands of Au too high, so any transitions from them begin too low, in a true metal by some tenths of an eV. Local fields would change ε most for light polarised perpendicular to its chains.", "The remaining notes are on the crystal's structure and ground state.", "In our runs, under 1% of the halogen-rich crystals that began from a measured structure were metals without moments. So the real crystal may distort, split its valences or take moments, and have a gap, though HSE06 seldom opened one in such a metal's own structure."]}, "run_times": {"this_property": ["r²SCAN+rVV10 single point with independent-particle optics (6 atoms, 350 k-points, 175-point k-mesh for the optics, 95 bands, k·p interpolation between the k-points): 27 s on 16 vCPUs (Intel Xeon)."]}}